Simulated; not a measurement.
{"formula": "Ni3Pt4Al", "space_group": "I4/mmm", "property": "relaxed structure and formation energy", "method": {"name": "r²SCAN", "program": "our DFT code", "known_error": "On magnetic metals in our tests, it missed measured formation enthalpies by 0.08 eV per atom and volumes by 2% on average. Its competing phases and elements may have used any of our builds. Put on one zero, their energies agreed within 0.13 meV per atom in nine of ten, but about one magnetic run in fifty ended in another state."}, "notes": ["A learned potential took the relaxation's first steps, and DFT finished it. No distortion of lower symmetry was looked for, except any that an order of spins or orbitals brings, so the crystal may be unstable against one.", "The values with spin–orbit coupling rest on a further run, with no atom moved and the spins started along c. All the others leave it out. In our tests on six compounds, our DFT code and VASP differed by 0.01 eV per atom on average in the coupling's effect on the formation energy.", "The hull is built from a list of measured and predicted phases of these elements, in the same method. Most of those were relaxed by a learned potential and then loosely by DFT, which in a few left the potential's cell as it was.", "In our tests the cohesive energies of 22 transition metals missed by 0.4 eV per atom on average, and a compound carries its elements' errors in proportion.", "The states at the Fermi level are averaged over about 0.1 eV.", "A label such as Ni1 counts that element's sites, in the structure's order.", "The formation energy is relative to ferromagnetic fcc Ni, fcc Pt and fcc Al.", "Our list of phases has no other structure of this formula, so none was compared.", "r²SCAN can give a metal moments that are too large, or that the real one lacks, and can choose the wrong order."], "values": {"formation_energy_eV_per_atom": -0.416, "energy_above_hull_meV_per_atom": 6, "cohesive_energy_eV_per_atom": 5.45, "band_gap_eV": 0.0, "states_at_fermi_level_per_eV_per_atom": 0.79, "unenhanced_sommerfeld_coefficient_mJ_per_K2_per_mol_of_atoms": 1.86, "density_g_per_cm3": 15.29, "volume_Å3_per_atom": 13.35, "magnetic_order": "ferromagnetic", "kind_of_order_is_decided_in_this_method": true, "net_moment_μB_per_formula_unit": 3.3, "formation_energy_with_spin_orbit_eV_per_atom": -0.401, "band_gap_with_spin_orbit_eV": 0.0, "states_at_fermi_level_with_spin_orbit_per_eV_per_atom": 0.85, "dimensions_of_bonding": 3, "is_polar": false, "nearest_neighbours_Å": {"Ni–Pt": 2.62, "Pt–Al": 2.63}, "neighbours": {"Ni1": "8 Pt at 2.63 Å and 4 Al at 2.74 Å [cuboctahedron]", "Ni2": "8 Pt (4 at 2.62 and 4 at 2.64 Å) and 4 Ni at 2.74 Å [cuboctahedron]", "Pt": "6 Ni (2 at 2.62, 2 at 2.63 and 2 at 2.64 Å), 2 Al at 2.63 Å and 4 Pt at 2.74 Å [cuboctahedron]", "Al": "8 Pt at 2.63 Å and 4 Ni at 2.74 Å [cuboctahedron]"}, "shortest_distances_of_other_pairs_Å": {"Al–Al": 3.87}, "lowest_mixture_of_other_formulas": [{"formula": "NiPt", "space_group": "P4/mmm", "share_of_atoms": 0.5, "formation_energy_eV_per_atom": -0.132, "structure_is_from": "the Materials Project"}, {"formula": "Pt2NiAl", "space_group": "P4/mmm", "share_of_atoms": 0.5, "formation_energy_eV_per_atom": -0.711, "structure_is_from": "Alexandria"}], "energy_above_that_mixture_meV_per_atom": 6}, "structure": {"cell": {"a": 3.871, "c": 14.253}, "sites": [["Ni", "2a", 0, 0, 0], ["Ni", "4e", 0, 0, 0.2487], ["Pt", "8g", 0, 0.5, 0.1251], ["Al", "2b", 0, 0, 0.5]], "relaxed_in": "r²SCAN", "before_relaxation": {"source": "a calculated one from the Alexandria database", "space_group": "I4/mmm", "cell": {"a": 3.9, "c": 14.385}, "sites": [["Ni", "2a", 0, 0, 0], ["Ni", "4e", 0, 0, 0.2484], ["Pt", "8g", 0, 0.5, 0.1244], ["Al", "2b", 0, 0, 0.5]]}}, "notes_on_the_results": {"notes": ["The relaxed crystal is itself among the listed phases, one from Alexandria."]}, "run_times": {"relaxation_and_ground_state": ["The learned potential PET-OMat, first guess at the structure, which DFT may not use (8 atoms): 7 s on 4 vCPUs (AMD EPYC).", "Our DFT code, r²SCAN single point, 12 runs: from 4 s (8 atoms, 400 k-points, light settings) to 1.8 min (16 atoms, 288 k-points, spin-polarised, light settings) on 4 vCPUs, summing to 3.8 min.", "Our DFT code, r²SCAN single point, 4 runs (16 atoms, spin-polarised): from 14 s (200 k-points, light settings) to 23 s (288 k-points, light settings) on 16 vCPUs (AMD EPYC), summing to 68 s.", "Our DFT code, r²SCAN relaxation (8 atoms, 400 k-points, spin-polarised, 5 steps): 13 s on 16 vCPUs (AMD EPYC).", "Our DFT code, r²SCAN relaxation (16 atoms, 400 k-points, spin-polarised, 5 steps): 74 s on 4 vCPUs (Intel Xeon 6975P-C).", "Our DFT code, r²SCAN single point with band energies (8 atoms, 800 k-points, bands at 184 k-points, spin-polarised): 82 s on 4 vCPUs (AMD EPYC 7R43).", "Our DFT code, r²SCAN single point with density of states (8 atoms, 243 k-points, 1,944-point k-mesh for the density of states, spin-polarised): 16 s on 4 vCPUs (Intel Xeon 6975P-C).", "Our DFT code, r²SCAN+SOC single point with density of states (8 atoms, 243 k-points, 1,944-point k-mesh for the density of states): 75 s on 16 vCPUs (AMD EPYC).", "Together these used 69 vCPU-minutes."]}}